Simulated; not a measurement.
{"formula": "BiPuCl6", "space_group": "R-3", "property": "refractive index and optical absorption", "method": {"name": "r²SCAN+rVV10 by independent particles, moved to HSE06's gap, without excitons, local fields, phonons or spin–orbit coupling", "program": "dft", "known_error": "We have no test on magnets, and in our tests on 54 other crystals with direct gaps over 1.2 eV, it missed the refractive index measured below the gap by 3% on average."}, "notes": ["Spin–orbit coupling, which is left out, splits a partly filled f shell, and may change the gap and this spectrum markedly.", "The onsets share the error of HSE06's gap. We have no test on such magnets, and in our tests on four magnetic dioxides of actinides HSE06 missed the measured gap by 0.3 eV on average.", "Coordinates of k are in the reciprocal axes of the conventional cell.", "The remaining notes are on the crystal's structure and ground state.", "A partly filled 5f shell has several states in r²SCAN, and a calculation can end in one that is up to 0.1 eV per atom above the lowest, with another gap and another ranking of the magnetic orders.", "r²SCAN puts the filled 5f levels of plutonium too high and the empty ones too low, so the real gap may be much wider than r²SCAN's, as it was by 1.5 to 2 eV in our tests of three dioxides.", "The ground state's two gaps alone don't show whether spin–orbit coupling has inverted the bands.", "With spin–orbit coupling a gap in r²SCAN+rVV10 is usually too narrow, unless the bands are inverted, so it needn't be nearer the real one than the gap without.", "r²SCAN+rVV10 can choose the wrong magnetic order, or give one to a crystal that really has none."], "caution": "Some of these results are doubtful; see the notes after them.", "values": {"refractive_index_at_long_wavelengths": 1.88, "electronic_permittivity": 3.53, "refractive_index_at_589_nm": 1.92, "refractive_index_at_589_nm_by_polarisation": {"across c": 1.91, "along c": 1.92}, "birefringence_at_long_wavelengths": 0.013, "birefringence_at_589_nm": 0.016, "abbe_number": 33, "onset_of_direct_absorption_at_1_per_μm_eV": 3.78, "onset_above_band_gap_eV": 0.5, "onset_of_direct_absorption_at_10_per_μm_eV": 5.24, "direct_absorption_at_589_nm_per_μm": 0, "efficiency_of_an_ideal_solar_cell_0.5_μm_thick_by_direct_absorption_percent": 0.4}, "structure": {"cell": {"a": 6.553, "c": 18.723}, "sites": [["Bi", "3a", 0, 0, 0], ["Pu", "3b", 0, 0, 0.5], ["Cl", "18f", 0.0004, 0.3204, 0.2505]], "relaxed_in": "r²SCAN+rVV10", "starting_structure": "a calculated one from the Alexandria database"}, "ground_state": {"method": "r²SCAN+rVV10", "program": "dft", "energy_above_hull_meV_per_atom": 59, "magnetic_order": "ferromagnetic", "kind_of_order_is_decided_in_this_method": false}, "notes_on_the_results": {"notes": ["Every transition is moved up by 2.49 eV, which makes the least direct gap 3.51 eV, as in HSE06. The band gap in HSE06 is 3.28 eV, and without phonons nothing is absorbed between the two.", "The transition across r²SCAN+rVV10's least direct gap, at the zone-boundary point k = (0, 0.5, 1), is forbidden or nearly so: its Kane energy 2|p|²/m is under 0.01 eV. No transition at that point up to 3.0 eV higher has a mean Kane energy of 1 eV.", "The polarisations' onsets lie close together: their spread, from where one reaches 1 per μm to where all do, is 0.04 eV.", "Up to 11 eV, the mean ε₂, smoothed by 0.1 eV, has peaks of 0.16 at 3.9 eV, 1.7 at 5.7 eV, 5.5 at 7.2 eV and 5.4 at 7.7 eV.", "The shift exceeds the gap that it corrects, so the strength of the absorption near the edge is uncertain. Where that absorption is strong, the index is uncertain too, even at long wavelengths. In a magnet one shift for all transitions is crude, and those within an ion's own shell, which colour many such crystals, are missing. Its magnetic order, with its orbitals, has less symmetry than the given structure, and so adds to any difference between polarisations. Domains, or warmth, would average that part out. With Bi and Pu, spin–orbit coupling could lower the edge by anything from almost nothing to about 1.2 eV, and no value from this spectrum is corrected for that. If p, d or f levels of Bi and Pu form a band edge, spin–orbit coupling mixes them, which can brighten a weak or forbidden transition, though not one that parity forbids. r²SCAN+rVV10 misplaces the f levels of Pu, so the transitions from or to them are unreliable.", "The order of its spins splits polarisations that the given structure makes alike, so the spread of the onsets is unsure, and the birefringence may owe something to that order.", "The remaining notes are on the crystal's structure and ground state.", "The ground state's moments on plutonium are the spins alone, without the orbital moments that spin–orbit coupling brings. The real moments on plutonium, and their order, may be quite different, or they may vanish.", "The magnetic order is undecided, since the lowest states are too close to rank with confidence.", "A distortion to a lower symmetry strains the crystal by up to 0.5% and shifts atoms by up to 0.01 Å, which is averaged out in the structure that is given."]}, "run_times": {"this_property": ["HSE06 single point with band energies, 2 runs (8 atoms, 48 k-points, bands at 4 k-points, spin-polarised): 3.8 to 4.2 min each on 16 vCPUs (Intel Xeon).", "PBEsol+U single point, 2 runs (8 atoms, 12 k-points, spin-polarised): 12 to 76 s each on 4 vCPUs (Intel Xeon).", "PBEsol+U search for the lowest filling of the orbitals (8 atoms, 12 k-points, spin-polarised, light settings): 89 s on 4 vCPUs (Intel Xeon).", "r²SCAN+rVV10 single point with independent-particle optics, 2 runs (8 atoms, 180 k-points, spin-polarised): 1.9 min (1 k-point for the optics, 26 empty bands) and 5.8 min (54 empty bands, k·p interpolation between the k-points) on 16 vCPUs (Intel Xeon).", "Together these used 4.4 vCPU-hours."]}}